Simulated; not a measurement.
{"step": "CH2NH* → CHNH* + H*", "face": "C49-TiSi₂(021)", "about": "Part of a network of reactions for the thermal atomic layer deposition of TiSi2 on itself. The slab was cut from the crystal at rev-vdW-DF2's lattice (a = 3.537, b = 13.585, c = 3.572 Å), and is 8.6 Å thick, with its lowest 56% of atoms held and Si outermost. In rev-vdW-DF2 it had the lowest surface energy, by only 0.1%, of 34 endings of 9 low-index faces that aren't polar, each in its smallest cell, at chemical potentials midway between those of the film's equilibria with its two neighbouring solids. In rev-vdW-DF2's tests of this slab with Cl, CO and an adatom, a finer k-mesh than the energies' moved an energy of adsorption by up to 0.010 eV (0.7%), a wider cell (where the site was the same) by 0.01 eV (0.8%), and more held layers by 0.04 eV (3.3%), where the percentages are of those energies' mean size. By rev-vdW-DF2's static energies this ending would take up more Si even at the film's Si-poor limit, so a lone fragment here binds to a face that would probably be partly covered. The solid TiSi2 of a cycle's reactions is the usual form, against which this one's static energy is -0.015 eV an atom in rev-vdW-DF2. The film is taken to be this form of the crystal, though it may grow in another, or be amorphous.", "method": "Plane-wave PAW DFT in our DFT code. rev-vdW-DF2 made the structures and vibrations, from starts that learned potentials proposed, and r²SCAN+rVV10, optB88-vdW and RPBE are single points on those structures. optB88-vdW is close kin to rev-vdW-DF2, so their agreement shows little, and RPBE has no dispersion, so it binds large fragments too weakly. A star marks what is adsorbed. Each fragment is alone in its cell on a clean face, where a film that grows is crowded and rough. Energies are electronic, with no zero-point energy unless they say so. The slab is Ti30Si60, with its lowest 50 atoms held, in a cell of 1.36 nm² by 25 Å, with a dipole correction. Its k-mesh is 2×2 shifted for structures and 3×3 for energies, which are extrapolated from a Gaussian smearing of 0.2 eV. Each energy had a search for lower electronic states. rev-vdW-DF2's also tested for a magnet, and the other methods have spin only where it found one. Wavenumbers are with the slab held still, so by the reduced mass the stretch of a bond to one of its atoms is too low, by up to about half where that atom is much the lighter. Reactants and products are each at their lowest found, and apart, from runs that aren't among those timed here. Free molecules and solids were relaxed in rev-vdW-DF2 too, in cells and meshes of their own, and each method has one cutoff for them and the slab. Atoms count as bonded within 1.22 times the sum of their covalent radii plus 0.1 Å, and hollows of different stacking aren't told apart.", "search": "The learned potential PET-MAD began 18 scans and 40 guesses with the bonds half made, and refined the lowest, which it also tried at 24 other places. Another learned potential climbed from 32 copies of the lowest tops. DFT tried 2 of the lowest paths, and a lower one may exist. Moves between sites and conformers are taken to be faster than the step. One calculator jumped between all these structures, which is the likely cause of any warning on its trajectory's energy.", "known_errors": ["Against 15 barriers of small molecules on Ru, Rh, Ir and NiAl, derived from measurements (three are those of functionals that match molecular beams, one of them RPBE), the mean absolute error was 0.41 eV (46% of the mean size) in rev-vdW-DF2, 0.50 (55%) in r²SCAN+rVV10, 0.35 (39%) in optB88-vdW and 0.16 (18%) in RPBE. On average rev-vdW-DF2 put the 7 from the gas 0.56 eV (77%) too low, the 5 splittings on the surface 0.29 eV (31%) too low and the 3 recombinations 0.28 eV (22%) too high. In rev-vdW-DF2, 29 differences between them of over 0.2 eV (0.87 on average) were 58% off, and 86% had the right sign. So rev-vdW-DF2 missed our pass mark (0.2 eV and 25%, with differences under 50% off and 85% right in sign). RPBE met it. Trends between faces are barely tested. No measured case had a halogen, a precursor or a large ligand, or was on Mo or a silicide.", "A random 162 steps were searched again on PET-MAD alone, about three times as hard and from another seed. In rev-vdW-DF2 its top was over 0.1 eV lower (about 14% of a typical barrier) in 24, and that much higher in 11. Only 10 of the lower ones were converged saddles that lead to the products, and those were at most 0.5 eV lower.", "As a test of the program alone, VASP made r²SCAN+rVV10 single points on the same structures for 1099 steps of smaller fragments without spin. Its barriers differed from our DFT code's by a mean 0.004 eV (0.6% of their mean size), and by at most 0.03."], "outcome": "The top is a saddle that was converged on DFT's forces, with a negative curvature along its mode. DFT relaxations from its two sides gave the structures before and after it. Those could stop at 0.05 eV/Å, so either may be a shelf and no true minimum.", "top_above_the_reactants_eV": {"rev-vdW-DF2": 0.78, "r²SCAN+rVV10": 0.87, "optB88-vdW": 0.89, "RPBE": 0.92, "range": "0.14 eV, 16% of their mean size (0.11 eV without RPBE)"}, "top_above_the_free_molecule_eV": {"rev-vdW-DF2": -1.13, "r²SCAN+rVV10": -1.26, "optB88-vdW": -1.02, "RPBE": -0.18, "range": "1.08 eV, 120% of their mean size (0.24 eV without RPBE)", "signs": "agree"}, "reaction_energy_eV": {"rev-vdW-DF2": 0.11, "r²SCAN+rVV10": 0.13, "optB88-vdW": 0.15, "RPBE": 0.09, "range": "0.06 eV, 50% of their mean size (0.04 eV without RPBE)", "signs": "agree"}, "rates": {"about": "By transition-state theory, at kT/h over the highest in free energy of the top and the two sides, with no tunnelling, diffusion or count of equivalent paths. Where two fragments meet, a constant is per site, and is to be multiplied by both coverages. The adsorbate's atoms vibrate harmonically on a rigid slab, with imaginary modes and those under 50 cm⁻¹ raised to that, which understates the entropy of what is loosely bound.", "°C": [200, 300, 400], "forward": {"rev-vdW-DF2_zero_point_change_to_the_top_eV": -0.18, "rev-vdW-DF2_prefactor_over_the_top_at_300_°C_per_s": "6.9e+12", "log10_rate_constant_per_s": {"rev-vdW-DF2": [6.4, 7.6, 8.4], "r²SCAN+rVV10": [5.5, 6.8, 7.8], "optB88-vdW": [5.1, 6.5, 7.5], "RPBE": [4.9, 6.3, 7.4], "range": [1.5, 1.3, 1.0], "range_without_RPBE": [1.3, 1.1, 0.9]}}, "backward": {"rev-vdW-DF2_zero_point_change_to_the_top_eV": -0.06, "rev-vdW-DF2_prefactor_over_the_top_at_300_°C_per_s": "3.0e+12", "log10_rate_constant_per_s": {"rev-vdW-DF2": [6.1, 7.2, 8.0], "r²SCAN+rVV10": [5.3, 6.6, 7.5], "optB88-vdW": [5.2, 6.5, 7.4], "RPBE": [4.4, 5.8, 6.8], "range": [1.7, 1.4, 1.2], "range_without_RPBE": [0.9, 0.7, 0.6]}}, "from_the_gas": {"about": "Of an ideal gas that is trapped at every collision, and then either leaves or takes this step, on 15 sites a nm².", "collisions_per_site_and_s_at_10_Pa": [15000.0, 14000.0, 13000.0], "log10_chance_per_collision": {"rev-vdW-DF2": [0.0, 0.0, 0.0], "r²SCAN+rVV10": [0.0, 0.0, 0.0], "optB88-vdW": [0.0, 0.0, 0.0], "RPBE": [-2.1, -2.6, -2.8], "range": [2.1, 2.6, 2.8], "range_without_RPBE": [0.0, 0.0, 0.0]}}}, "in_rev-vdW-DF2": {"apart": {"CH2NH*": "C to 1 Si; N to 2 Ti", "CHNH*": "C to 1 Si; N to 1 Ti", "H*": "H to 1 Si"}, "along_the_path": {"before": {"eV_against_the_top_on_the_structures_mesh": -0.65, "parting_C1–H3_Å": 1.09, "bonded": "C to 1 Ti; N to 1 Si and 1 Ti"}, "top": {"eV_against_the_top_on_the_structures_mesh": 0.0, "parting_C1–H3_Å": 1.59, "bonded": "C to 1 Si and 2 Ti; H to 1 Si and 1 Ti; N to 1 Si and 1 Ti"}, "after": {"eV_against_the_top_on_the_structures_mesh": -0.41, "parting_C1–H3_Å": 3.04, "bonded": "C to 1 Si and 2 Ti; H to 1 Si; N to 1 Si and 1 Ti"}}, "at_the_top": {"bonds_to_the_slab_Å": {"C1–Si(s)": [2.04], "C1–Ti(s)": [2.38, 2.46], "H3–Si(s)": [1.77], "H3–Ti(s)": [1.93], "N4–Si(s)": [1.87], "N4–Ti(s)": [2.13]}, "own_bonds_Å": {"C1–H2": 1.1, "C1–N4": 1.5, "N4–H5": 1.02}, "bader_charge_e": -1.71, "bader_charges_e": {"C1": -0.53, "H2": 0.06, "H3": -0.25, "N4": -1.39, "H5": 0.39}, "work_function_eV": {"clean": 4.95, "with_it": 4.46}, "d_band_centre_of_the_bonded_atoms_when_clean_eV": 1.01, "largest_move_of_a_slab_atom_Å": 0.2, "wavenumbers_cm-1": "926i 259 330 388 496 532 652 716 818 1016 1147 1271 1290 2942 3385", "structure_Å": "C1 0.00 0.00 0.66; H2 -0.10 0.33 1.70; H3 -1.58 -0.05 0.42; N4 0.32 -1.46 0.66; H5 0.82 -1.74 1.51; Ti(s) -1.22 1.19 -1.01; Ti(s) 1.43 -0.99 -1.09; Si(s) 1.29 1.46 0.06; Si(s) -2.99 -0.72 -0.40; Si(s) -0.39 -2.84 -0.37"}}, "notes": ["No barrier was sought between the gas and its adsorbed state."], "doubts": ["Some of these results are doubtful; see the notes after them."], "notes_on_the_results": {"doubts": ["CH2NH* moves an atom of the slab by 1.02 Å, so it doesn't simply lie on the face as that was cut."]}, "run_times": ["a search for a fragment's poses with the learned potential PET-MAD (95 atoms): 268 s on 16 vCPUs (AMD EPYC).", "a search for a step's saddles with the learned potential PET-MAD (95 atoms): 644 s on 16 vCPUs (Intel Xeon).", "rev-vdW-DF2 search for a saddle and its ends in our DFT code, with the learned potential PET-MAD choosing the steps (95 atoms): 515 s on 16 vCPUs (AMD EPYC).", "rev-vdW-DF2 relaxation of a slab in our DFT code (90 atoms): 52 s on 16 vCPUs (Intel Xeon).", "rev-vdW-DF2 single point on a slab in our DFT code, with a search for lower electronic states, 3 runs (90 to 95 atoms): 31 to 488 s each on 16 vCPUs (AMD EPYC, Intel Xeon).", "r²SCAN+rVV10 single point on a slab in our DFT code, with a search for lower electronic states, 2 runs (90 to 95 atoms): 119 to 218 s each on 16 vCPUs (AMD EPYC, Intel Xeon).", "optB88-vdW single point on a slab in our DFT code, with a search for lower electronic states, 2 runs (90 to 95 atoms): 33 to 242 s each on 16 vCPUs (AMD EPYC, Intel Xeon).", "RPBE single point on a slab in our DFT code, with a search for lower electronic states, 2 runs (90 to 95 atoms): 44 to 71 s each on 16 vCPUs (AMD EPYC, Intel Xeon).", "searches for saddles and their ends with a learned potential, and not DFT (95 atoms): 16 s on one shared H100.", "rev-vdW-DF2 force constants of an adsorbate by finite differences in our DFT code (95 atoms): 428 s on 16 vCPUs (AMD EPYC)."]}